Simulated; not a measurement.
{"material": "amorphous AlN", "defect": "interstitial Co", "method": "These results are calculated by density functional theory, in the hybrid HSE06 unless a key names another functional. The film is modelled by 6 periodic cells, with no surface, which were chosen from 12 for a low energy and a wide gap. First the learned potential PET-MAD-S 1.6 quenched them from the melt at about 100 K/ps, with springs to keep hot anions from pairing. r²SCAN then aged each by keeping whichever of over 100 local disturbances lowered it, and r²SCAN+rVV10 relaxed it to zero stress. Plain r²SCAN then relaxed its atoms once more. Each site is a random hollow of a cell. The film only relaxes about the defect, and isn't melted or annealed with it, so an impurity that was there during growth may be bonded otherwise. The search can move the defect by a bond or more, and to another place at each charge. Our plane-wave PAW DFT code relaxed each charge at fixed volume and spin, first in r²SCAN (500 eV) from distorted starts and from the neighbouring charges' structures, and then in HSE06 (450 eV) from the best of those, at the k-point (¼, ¼, ¼), with Γ too for the band edges. Spin–orbit coupling and zero-point motion are left out. Charged cells have Kumagai and Oba's correction, and vertical levels that of Gake et al., both in our own code, with the film's dielectric constants from perturbation theory in r²SCAN, at Γ in one to three of its cells.", "known_error": "In our tests, mostly on vacancies, H and main-group guests in oxides and nitrides, a site's thermodynamic level in HSE06 moved by 0.05 eV in VASP at the same structures (root mean square), by 0.2 in a cell four times as large, and by 0.2 with 60% more starts, which moved a mean of six sites by 0.1. Most hardly moved, and a few by 1 eV or more. Those starts moved HSE06's vertical levels by 0.4 eV, and formation energies in both HSE06 and r²SCAN by 0.2, apart from two sites in Si₃N₄. Where we compared them, HSE06's gaps of such cells lay from about 1.5 eV under measured ones (SiO₂ and AlN) to about 1 over (Nb₂O₅), so whether a level near an edge is in a real film's gap isn't settled.", "check_against_measurements": "We found no measured level of an identified defect in an amorphous nitride. In HSE06, eleven vertical levels in amorphous oxides were 0.9 eV from measured absorption, photoemission and detrapping energies (root mean square), which misses our bar of 0.6, though an absorption also has the attraction that these leave out. The error in a change was 1.2 eV, against 2.1 for predicting none. HSE06's thermodynamic levels in two silicate glasses failed against redox potentials in melts: under 80% of pairs were in order, and changes were worse than predicting none. A melt compensates each charge and these cells don't, and the errors follow the defect's charge, by about 1 eV for each unit.", "definitions": "A level is the Fermi level at which two relaxed charges are equal in energy, whatever barrier lies between them. A vertical level keeps the atoms of its first charge, and has no attraction between electron and hole. Each method's edges are its own highest filled and lowest empty levels of the same cell with nothing added. They can be tail states, and they and the film's own traps can lie on the miscoordinated atoms that a fast quench leaves. U is the level at which a charge gains an electron less that at which it loses one. It is given only at sites where every carrier is on or beside the defect, and the spin on the Co changes in both steps with no bond between anions made or broken, so its mean needn't be the difference of the mean levels. A carrier counts as spread if under about half of it lies in a sphere of 15 atoms' volume. So small a cell can't hold a shallow, hydrogen-like state. A state with no unpaired electron is spin-restricted. Each method has its own state of each charge, which is the lowest that it found, except that one with a spread carrier has to be 0.7 eV lower to count, and one with a carrier trapped elsewhere 0.5 eV. Charges that weren't tried can be lower, as the film itself can trap further carriers. A bond is any contact within 0.45 Å of the covalent radii's sum that no third atom bridges at over 80°. Formation energies have the Fermi level at the method's own valence edge, and exchange atoms with fcc Co. They leave out what the glass itself gained, where undoing the defect shows a gain. If the Co held all the change, its formal valence would be the charge.", "charges_tried": ["+3", "+2", "+1", "0"], "charges_left_out_as_too_large_for_the_cell": ["+4"], "sites": 6, "levels": [{"charges": "+3/+2", "above_valence_edge_in_hse06_ev": {"mean": -0.18, "standard_deviation": 0.26, "sites": 6}, "below_conduction_edge_in_hse06_ev": {"mean": 3.69, "standard_deviation": 0.3, "sites": 6}, "above_valence_edge_by_site_in_hse06_ev": [-0.05, -0.3, 0.21, -0.53, -0.33, -0.07], "above_valence_edge_where_all_carriers_are_on_or_beside_the_defect_in_hse06_ev": {"mean": -0.31, "standard_deviation": 0.19, "sites": 4}, "above_valence_edge_in_r2scan_ev": {"mean": -0.44, "standard_deviation": 0.18, "sites": 6}, "notes_on_hse06": ["At 5 of the 6 sites it lies below the valence edge, so charge +3 is at best metastable.", "At 2 of the 6 sites a carrier lies mainly on the film's atoms beyond the defect's first neighbours at charge +3, in a trap that the film has anyway or that the defect made."]}, {"charges": "+2/+1", "above_valence_edge_in_hse06_ev": {"mean": 1.23, "standard_deviation": 0.41, "sites": 6}, "below_conduction_edge_in_hse06_ev": {"mean": 2.29, "standard_deviation": 0.45, "sites": 6}, "above_valence_edge_by_site_in_hse06_ev": [0.84, 1.16, 0.66, 1.59, 1.48, 1.63], "above_valence_edge_in_r2scan_ev": {"mean": 0.49, "standard_deviation": 0.42, "sites": 6}}, {"charges": "+1/0", "above_valence_edge_in_hse06_ev": {"mean": 2.8, "standard_deviation": 0.26, "sites": 6}, "below_conduction_edge_in_hse06_ev": {"mean": 0.71, "standard_deviation": 0.35, "sites": 6}, "above_valence_edge_by_site_in_hse06_ev": [2.36, 3.17, 2.84, 2.81, 2.76, 2.87], "above_valence_edge_where_all_carriers_are_on_or_beside_the_defect_in_hse06_ev": {"mean": 2.81, "standard_deviation": 0.29, "sites": 5}, "above_valence_edge_in_r2scan_ev": {"mean": 2.01, "standard_deviation": 0.24, "sites": 6}, "notes_on_hse06": ["At 1 of the 6 sites a carrier lies mainly on the film's atoms beyond the defect's first neighbours at charge 0, in a trap that the film has anyway or that the defect made."]}], "vertical_levels": [{"from_charge": "+3", "to_charge": "+2", "above_valence_edge_in_hse06_ev": {"mean": 0.63, "standard_deviation": 0.31, "sites": 4}, "below_conduction_edge_in_hse06_ev": {"mean": 2.86, "standard_deviation": 0.33, "sites": 4}, "above_valence_edge_by_site_in_hse06_ev": [null, 0.96, null, 0.36, 0.37, 0.83], "notes_on_hse06": ["At 2 of the 6 sites there is no value, as a carrier lay away from the defect, the orbital nearest the gap wasn't the defect's, the changed state wasn't found on it, or a calculation failed. The mean leaves such sites out."]}, {"from_charge": "+2", "to_charge": "+3", "above_valence_edge_in_hse06_ev": {"mean": -1.23, "sites": 1}, "below_conduction_edge_in_hse06_ev": {"mean": 4.84, "sites": 1}, "above_valence_edge_by_site_in_hse06_ev": [null, null, null, -1.23, null, null], "notes_on_hse06": ["At 5 of the 6 sites there is no value, as a carrier lay away from the defect, the orbital nearest the gap wasn't the defect's, the changed state wasn't found on it, or a calculation failed. The mean leaves such sites out.", "At 1 of the 6 sites it lies within the valence band."]}, {"from_charge": "+2", "to_charge": "+1", "above_valence_edge_in_hse06_ev": {"mean": 2.09, "standard_deviation": 0.5, "sites": 6}, "below_conduction_edge_in_hse06_ev": {"mean": 1.43, "standard_deviation": 0.54, "sites": 6}, "above_valence_edge_by_site_in_hse06_ev": [1.57, 1.99, 1.44, 2.55, 2.36, 2.62]}, {"from_charge": "+1", "to_charge": "+2", "above_valence_edge_in_hse06_ev": {"mean": 0.32, "standard_deviation": 0.33, "sites": 6}, "below_conduction_edge_in_hse06_ev": {"mean": 3.2, "standard_deviation": 0.36, "sites": 6}, "above_valence_edge_by_site_in_hse06_ev": [0.12, 0.39, -0.23, 0.58, 0.66, 0.42], "notes_on_hse06": ["At 1 of the 6 sites it lies within the valence band."]}, {"from_charge": "+1", "to_charge": "0", "above_valence_edge_in_hse06_ev": {"mean": 3.55, "sites": 1}, "below_conduction_edge_in_hse06_ev": {"mean": 0.18, "sites": 1}, "above_valence_edge_by_site_in_hse06_ev": [3.55, null, null, null, null, null], "notes_on_hse06": ["At 5 of the 6 sites there is no value, as a carrier lay away from the defect, the orbital nearest the gap wasn't the defect's, the changed state wasn't found on it, or a calculation failed. The mean leaves such sites out."]}, {"from_charge": "0", "to_charge": "+1", "above_valence_edge_in_hse06_ev": {"mean": 1.71, "standard_deviation": 0.39, "sites": 5}, "below_conduction_edge_in_hse06_ev": {"mean": 1.83, "standard_deviation": 0.48, "sites": 5}, "above_valence_edge_by_site_in_hse06_ev": [1.28, 2.09, 2.11, 1.67, null, 1.4], "notes_on_hse06": ["At 1 of the 6 sites there is no value, as a carrier lay away from the defect, the orbital nearest the gap wasn't the defect's, the changed state wasn't found on it, or a calculation failed. The mean leaves such sites out."]}], "u_by_charge_in_hse06_ev": {"+2": {"mean": 1.77, "standard_deviation": 0.27, "sites": 4}, "+1": {"mean": 1.64, "standard_deviation": 0.44, "sites": 5}}, "states_in_hse06": [{"charge": "+3", "sites_by_where_its_carriers_lie": {"on or beside the defect": 4, "some trapped elsewhere in the film": 2}, "sites_where_it_is_the_lowest_of_the_charges_tried_somewhere_in_the_gap": 1, "sites_by_unpaired_electrons": {"2": 4, "4": 2}, "sites_by_element_with_most_spin": {"Co": 6}, "the_guests_spin_and_bonds_are_of": "the 4 of these sites with no carrier elsewhere", "spin_on_the_added_Co_where_the_state_has_unpaired_electrons": {"mean": 2.18, "standard_deviation": 0.51, "sites": 4}, "bonds_of_the_added_Co": {"N": {"mean_number": 4.5, "mean_length_angstrom": 2.0}, "Al": {"mean_number": 0.2, "mean_length_angstrom": 2.83}}, "formation_energy_in_r2scan_ev": {"mean": 1.05, "standard_deviation": 0.7, "sites": 6}}, {"charge": "+2", "sites_by_where_its_carriers_lie": {"on or beside the defect": 6}, "sites_where_it_is_the_lowest_of_the_charges_tried_somewhere_in_the_gap": 6, "sites_by_unpaired_electrons": {"3": 6}, "sites_by_element_with_most_spin": {"Co": 6}, "spin_on_the_added_Co_where_the_state_has_unpaired_electrons": {"mean": 2.57, "standard_deviation": 0.06, "sites": 6}, "bonds_of_the_added_Co": {"N": {"mean_number": 3.8, "mean_length_angstrom": 2.06}, "Al": {"mean_number": 0.5, "mean_length_angstrom": 2.7}}, "formation_energy_in_r2scan_ev": {"mean": 0.61, "standard_deviation": 0.67, "sites": 6}}, {"charge": "+1", "sites_by_where_its_carriers_lie": {"on or beside the defect": 6}, "sites_where_it_is_the_lowest_of_the_charges_tried_somewhere_in_the_gap": 6, "sites_by_unpaired_electrons": {"2": 6}, "sites_by_element_with_most_spin": {"Co": 6}, "spin_on_the_added_Co_where_the_state_has_unpaired_electrons": {"mean": 1.89, "standard_deviation": 0.04, "sites": 6}, "bonds_of_the_added_Co": {"N": {"mean_number": 3.3, "mean_length_angstrom": 2.09}, "Al": {"mean_number": 1.0, "mean_length_angstrom": 2.49}}, "formation_energy_in_r2scan_ev": {"mean": 1.1, "standard_deviation": 0.65, "sites": 6}}, {"charge": "0", "sites_by_where_its_carriers_lie": {"on or beside the defect": 5, "some trapped elsewhere in the film": 1}, "sites_where_it_is_the_lowest_of_the_charges_tried_somewhere_in_the_gap": 6, "sites_by_unpaired_electrons": {"1": 6}, "sites_by_element_with_most_spin": {"Co": 6}, "the_guests_spin_and_bonds_are_of": "the 5 of these sites with no carrier elsewhere", "spin_on_the_added_Co_where_the_state_has_unpaired_electrons": {"mean": 1.39, "standard_deviation": 0.17, "sites": 5}, "bonds_of_the_added_Co": {"N": {"mean_number": 3.4, "mean_length_angstrom": 2.18}, "Al": {"mean_number": 1.4, "mean_length_angstrom": 2.52}}, "formation_energy_in_r2scan_ev": {"mean": 3.11, "standard_deviation": 0.75, "sites": 6}}], "film": {"cells": 6, "atoms_in_a_cell": {"Al": 54, "N": 54}, "atoms_of_all_its_cells_by_number_of_bonds_in_r2scan": {"Al": {"3": 6, "4": 301, "5": 17}, "N": {"3": 14, "4": 291, "5": 19}}, "density_in_r2scan_rvv10_g_per_cm3": 3.12, "static_dielectric_constant_in_r2scan": 9.81, "electronic_dielectric_constant_in_r2scan": 4.37, "gap_in_hse06_ev": 3.52, "gap_in_r2scan_ev": 2.77, "cells_found_to_trap_one_hole_stably_with_nothing_added_in_hse06": "6 of 6", "level_of_that_hole_above_valence_edge_in_hse06_ev": {"mean": 0.6, "standard_deviation": 0.09, "sites": 6}, "cells_found_to_trap_one_electron_stably_with_nothing_added_in_hse06": "5 of 6", "level_of_that_electron_above_valence_edge_in_hse06_ev": {"mean": 3.32, "standard_deviation": 0.23, "sites": 6}}, "run_times": ["a batch of r²SCAN relaxations in our DFT code, 123 runs (108 to 109 atoms): 9 to 664 s each on 16 vCPUs (AMD EPYC, Intel Xeon).", "a batch of r²SCAN single points in our DFT code, 6 runs (108 atoms): 7 to 10 s each on 16 vCPUs (AMD EPYC).", "a batch of HSE06 relaxations in our DFT code, 36 runs (108 to 109 atoms): 36 to 1,761 s each on 16 vCPUs (AMD EPYC, Intel Xeon).", "a batch of HSE06 single points in our DFT code, 12 runs (108 to 109 atoms): 16 to 789 s each on 16 vCPUs (AMD EPYC)."]}